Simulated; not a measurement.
{"formula": "LaGeBi", "space_group": "Cmcm", "property": "orbital make-up of the electronic states", "method": {"name": "r²SCAN+rVV10, with Löwdin's projections of the states", "program": "our DFT code", "known_error": "In our tests on 61 crystals, our DFT code and VASP agreed within 0.05 eV on a centre and 1 point on a share nine times in ten, but another choice of orbitals often changes a share by 10 to 60% of itself, and typically moves a centre by 0.1 eV, or by 0.3 for an early metal's d and 0.7 for a metal's p."}, "notes": ["Our DFT code projects the states on free atoms' orbitals, made orthogonal by Löwdin's method, and our own script averages over energy, so counts and shares are approximate.", "A shell's centre is the mean energy of the middle 80% of its filled states, over all its element's atoms, and its marks are the means around their 10% and 90% points. Its count includes its share of the bonds, so a formally empty shell has one too.", "Energies are from the Fermi level, and states are counted down to −12 eV, or −17 for La 5d, Ge 4s, Ge 4p, Bi 6s and Bi 6p. A shell may have gaps between its marks, so its centre is a mean and needn't be a level. Weight in a distant band can pull a mark far out, and the centre too.", "Densities of states are of both spins, and are converged to about 5%, except beside narrow peaks and in dips. Those at the Fermi level are averaged over about 0.1 eV, so beside a steep edge they take in its tail.", "The rest of the states lies in shells that aren't named, such as most elements' outer s, or in no orbital, as between the atoms. Most metals' empty p shells aren't projected on, so their neighbours' counts and shares take in part of that weight.", "The d shell of La is wide enough to take in part of the neighbours' states, so its weight in the filled states and at the Fermi level can be too high.", "The f shell of La is empty in the free atom, so its count is mixed in from other states, and its weight in the filled states and at the Fermi level depends much on the projection.", "These states are calculated without spin–orbit coupling, which would split Bi 6p."], "values": {"filled_shells": {"La 5d": {"electrons_per_atom": 2.1, "centre_eV": -2.2, "lower_mark_eV": -7.9, "upper_mark_eV": -0.6}, "La 4f": {"electrons_per_atom": 0.2, "centre_eV": -1.41, "lower_mark_eV": -4.9, "upper_mark_eV": -0.2}, "Ge 4s": {"electrons_per_atom": 1.4, "centre_eV": -8.13, "lower_mark_eV": -10.1, "upper_mark_eV": -4.7}, "Ge 4p": {"electrons_per_atom": 2.7, "centre_eV": -2.22, "lower_mark_eV": -5.7, "upper_mark_eV": -0.9}, "Bi 6s": {"electrons_per_atom": 1.7, "centre_eV": -10.83, "lower_mark_eV": -12.7, "upper_mark_eV": -6.4}, "Bi 6p": {"electrons_per_atom": 3.2, "centre_eV": -2.6, "lower_mark_eV": -6.4, "upper_mark_eV": -0.9}}, "states_at_the_fermi_level_per_eV_per_atom": 0.29, "mean_states_per_eV_per_atom_in_ranges_from_the_fermi_level": {"−1.5 to 0 eV": 0.6, "−0.3 to 0 eV": 0.32, "0 to 0.3 eV": 0.27, "0 to 1.5 eV": 0.45}, "shares_at_the_fermi_level_percent": {"La 5d": 36, "Bi 6p": 28, "Ge 4p": 20, "La 4f": 8, "Bi 6s": 3, "Ge 4s": 1, "the rest": 3}, "states_at_the_fermi_level_per_eV_per_atom_of_its_element": {"La 5d": 0.31, "La 4f": 0.069, "Ge 4s": 0.009, "Ge 4p": 0.17, "Bi 6s": 0.029, "Bi 6p": 0.24}}, "structure": {"cell": {"a": 4.551, "b": 17.757, "c": 4.205}, "sites": [["La", "4c", 0, 0.0976, 0.25], ["Ge", "4c", 0, 0.4559, 0.25], ["Bi", "4c", 0, 0.7472, 0.25]], "relaxed_in": "r²SCAN+rVV10", "starting_structure": "a calculated one from the Alexandria database"}, "ground_state": {"method": "r²SCAN+rVV10", "program": "our DFT code", "energy_above_hull_meV_per_atom": 26, "magnetic_order": "none"}, "notes_on_the_results": {"notes": ["Within 1.5 eV of the Fermi level the density of states, per eV and atom and averaged over about 0.1 eV, is highest (1.14) at −1.25 eV. It stays above half of that from −2.73 to −0.78 eV, which reaches beyond those 1.5 eV. Within 1.5 eV of the Fermi level it is lowest (0.27) at −0.40 eV."]}, "run_times": {"this_property": ["Our DFT code, r²SCAN+rVV10 single point with density of states (6 atoms, 576 k-points, 3,600-point k-mesh for the density of states): 33 s on 16 vCPUs (AMD EPYC)."]}}